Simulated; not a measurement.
{"formula": "Sr2PdIn8", "space_group": "P4/mmm", "property": "plasma frequency and Fermi velocity", "method": {"name": "r²SCAN", "program": "The DFT code and BoltzTraP2 26.3.1", "known_error": "In our tests on 28 metals, its plasma frequencies missed the measured ones by 13% in the median and were mostly too high, most of all in the magnets Fe and FeSn, at 1.7 and 2.6 times the measured."}, "notes": ["BoltzTraP2 interpolated the bands from 1245 irreducible k-points. The sums over the Fermi surface are at 300 K, without spin–orbit coupling. The plasma frequency is Drude's, unscreened. All electrons are taken to have one mean free path λ, which isn't calculated. Correlations that make electrons heavier are left out."], "values": {"plasma_frequency_eV": 4.96, "rms_fermi_velocity_1e5_m_per_s": 7.66, "resistivity_times_mean_free_path_1e-16_ohm_m2": 16.7, "lowest_plasma_frequency_eV": 4.07, "highest_plasma_frequency_eV": 5.34, "resistivity_times_mean_free_path_along_best_axis_1e-16_ohm_m2": 15.0, "resistivity_times_mean_free_path_along_worst_axis_1e-16_ohm_m2": 21.6}, "structure": {"cell": {"a": 4.789, "c": 12.494}, "sites": [["Sr", "2g", 0, 0, 0.3064], ["Pd", "1a", 0, 0, 0], ["In", "2e", 0, 0.5, 0.5], ["In", "2h", 0.5, 0.5, 0.2983], ["In", "4i", 0, 0.5, 0.1196]], "relaxed_in": "r²SCAN", "starting_structure": "a calculated one from the Alexandria database"}, "ground_state": {"method": "r²SCAN", "program": "dft", "energy_above_hull_meV_per_atom": 62, "magnetic_order": "none"}, "notes_on_the_results": {"notes": ["The plasma frequency is 5.34 eV in the ab plane and 4.07 along c, with a root mean square of 4.96. On their own k-mesh, these sums have 0.42 states per eV and atom at the Fermi level.", "The resistivity times λ is 15.0 × 10⁻¹⁶ Ω m² in the ab plane and 21.6 along c, with a harmonic mean of 16.7."]}, "run_times": {"this_property": ["r²SCAN single point with band energies (11 atoms, 144 k-points, bands at 40 k-points): 19 s on 4 vCPUs (AMD EPYC).", "r²SCAN single point with band energies, 8 runs (11 atoms, 144 k-points): from 11 s (bands at 84 k-points) to 43 s (bands at 1,245 k-points) on 16 vCPUs (AMD EPYC), summing to 3.4 min.", "BoltzTraP2, band interpolation and Boltzmann transport, 5 runs (11 atoms, 7 bands): from 5 s (40 irreducible k-points) to 16 s (1,245 irreducible k-points) on 4 vCPUs (Intel Xeon), summing to 42 s.", "Together these used 59 vCPU-minutes."]}}